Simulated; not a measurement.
{"formula": "Zr8Bi", "space_group": "I4/mmm", "property": "plasma frequency and Fermi velocity", "method": {"name": "r²SCAN", "program": "The DFT code and BoltzTraP2 26.3.1", "known_error": "In our tests on 28 metals, its plasma frequencies missed the measured ones by 13% in the median and were mostly too high, most of all in the magnets Fe and FeSn, at 1.7 and 2.6 times the measured."}, "notes": ["BoltzTraP2 interpolated the bands from 692 irreducible k-points. The sums over the Fermi surface are at 300 K, without spin–orbit coupling. The plasma frequency is Drude's, unscreened. All electrons are taken to have one mean free path λ, which isn't calculated. Correlations that make electrons heavier are left out."], "structure": {"cell": {"a": 9.897, "c": 4.291}, "sites": [["Zr", "8h", 0.3307, 0.3307, 0], ["Zr", "8i", 0.3351, 0, 0], ["Bi", "2a", 0, 0, 0]], "relaxed_in": "r²SCAN", "starting_structure": "a calculated one from the Alexandria database"}, "values": {"plasma_frequency_eV": 2.87, "rms_fermi_velocity_1e5_m_per_s": 2.54, "resistivity_times_mean_free_path_1e-16_ohm_m2": 17.0, "lowest_plasma_frequency_eV": 2.63, "highest_plasma_frequency_eV": 2.98, "resistivity_times_mean_free_path_along_best_axis_1e-16_ohm_m2": 16.1, "resistivity_times_mean_free_path_along_worst_axis_1e-16_ohm_m2": 19.3}, "ground_state": {"method": "r²SCAN", "program": "dft", "energy_above_hull_meV_per_atom": 41, "magnetic_order": "none"}, "notes_on_the_results": {"notes": ["The plasma frequency is 2.98 eV in the ab plane and 2.63 along c, with a root mean square of 2.87. On their own k-mesh, these sums have 1.14 states per eV and atom at the Fermi level.", "The resistivity times λ is 16.1 × 10⁻¹⁶ Ω m² in the ab plane and 19.3 along c, with a harmonic mean of 17.0."]}, "run_times": {"this_property": ["r²SCAN single point with band energies (9 atoms, 192 k-points, bands at 48 k-points): 17 s on 4 vCPUs (AMD EPYC).", "r²SCAN single point with band energies, 6 runs (9 atoms, 192 k-points): from 7 s (bands at 110 k-points) to 19 s (bands at 692 k-points) on 16 vCPUs (AMD EPYC), summing to 85 s.", "BoltzTraP2, band interpolation and Boltzmann transport, 4 runs (9 atoms, 9 bands): from 3 s (48 irreducible k-points) to 6 s (692 irreducible k-points) on 4 vCPUs (AMD EPYC), summing to 16 s.", "Together these used 25 vCPU-minutes."]}}